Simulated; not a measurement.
{"title": "Solution and diffusion of He in amorphous Ti₃₅Al₁₅N₅₀", "host": "amorphous Ti₃₅Al₁₅N₅₀", "guest": "He", "method": "Plane-wave PAW DFT in VASP 6.6.1, as means over periodic cells of 100 to 120 atoms that learned potentials quenched. The learned potential PET-MAD-S 1.6 mapped the guest's sites and hops. r²SCAN chose among them, and relaxed the lowest site and the highest saddle. PBEsol and RPBE are single points on those structures, scaled to their own volumes of the host, and may themselves prefer others. The searches, relaxations and vibrations used 400 eV, the k-point (¼, ¼, ¼), Gaussian smearing of 0.15 eV and, for most elements, cheaper PAW files. The final single points used 500 eV, a shifted 2×2×2 mesh and smearing of 0.1 eV, extrapolated to none, with the files He_GW, N_GW_new, Al, Ti_sv. Atoms were moved without spin. r²SCAN's final run was repeated from starting moments for the glass alone, and for another structure if that or a rough test of its own gained over 0.01 eV. The lower counts, and the other methods have no spin. r²SCAN favours moments, so a few μB in a cell needn't mean that the real glass is magnetic. The potential's own forces on the glass alone were subtracted from it, and we added weak springs against the glass's rearrangements, which it puts too low. Sites and tops were ranked by DFT's single points, less the potential's estimate of their further relaxation, and it also chose the steps of DFT's relaxations. The highest saddle was converged on DFT's forces, has a negative curvature along its mode, and was relaxed to both sides. The energies of the other sites and tops are r²SCAN's single points at structures that the potential relaxed, and so are too high, and can lie over the converged saddle. The chain's neighbours and jumps are all the potential's, and its sample of places is spread evenly over the potential's ranking.", "lab_check": "This sort of case hasn't been checked against measurements. For H in metallic glasses, the same calculation mostly gave barriers that were too high, by 30 to 80%, and too low a D.", "known_errors": "Six cells with H, O or F were repeated in r²SCAN in four ways: on a 3×3×3 mesh, at 600 eV with more exact PAW files, relaxed on the final settings, and in a second program (our DFT code). The activation energy of diffusion moved by at most 0.08 eV or 6%, and the solution energy by at most 0.03 eV or 14% for H, and 0.11 eV or 3% for O and F. The search can err by more. A harder map, from another seed, changed neither energy in three cells with H. In six with O or F it left the solution energy alone, and changed the activation energy by −7 to +3%, or once by −13% through a fall of the glass's own. In three with Cl it moved the solution energy by −0.9 to +0.2 eV (up to 70%), and the activation energy by −8 to +39%. Relaxing four more sites in DFT gave a lower total energy in 2 of 12 cells with O or F, by 8 and 24% of the activation energy, perhaps through falls of the glass's own. No other guest had these tests. They came before a further search, with the guest in each host atom's place, which a cell names if it had it. Between the cells of one glass, the activation energy of diffusion has a standard deviation of about 15%. The solution energy's is 0.06 eV for H in alloys and 0.2 eV in nitrides and carbides (of a typical 0.4 eV), 0.2 to 0.3 eV for N, O and F (about 10%), 0.3 to 0.4 eV for B, C and Cl (35 to 50%), and 0.2, 0.45 and 0.7 eV for He, S and Ar (about 20%). Br's is 0.7 eV, as large as its typical value. A smaller difference between two hosts may be chance.", "the_host": {"cells": "3 periodic cells with no surface, chosen from four or five for a low energy and no strong Bragg peak, though so small a cell can be partly ordered or demixed. Learned potentials quenched them from the melt (NEP89, under 1 GPa, at about 400 K/ps; PET-MAD-S 1.6 at about 200 K/ps), with springs to keep hot anions from pairing. The learned PET-MAD-S 1.6 annealed each briefly and kept whichever of 430 or more local disturbances, swaps of unlike atoms among them, lowered it, and r²SCAN relaxed it to about zero stress, in our DFT code, which also gave its density and modulus. Such a glass can still settle further, and a deposited film can be more porous, less pure or crystalline.", "atoms_in_a_cell": {"Al": 18, "N": 60, "Ti": 42}, "density_g_cm3": 4.16, "rough_bulk_modulus_GPa": 170}, "definitions": "The guest is one added, neutral atom in a cell of fixed size. No atom is taken out, so a slow reaction with the film could end lower. Its solution energy is that of the lowest site found, over the glass and one atom's share of He gas, in the same method. The activation energy of permeation is that of the highest saddle on the lowest chain of hops found that repeats without end, in whichever direction is easiest, from the same zero, and can be negative. That of diffusion is the difference of the two. Both are for a dilute guest that has found the lowest site, with no pores, surfaces or other guests, and none of the three includes vibrations. A chain restores the glass once in each period, so any easier way that leaves it changed, as by trading places with its atoms, is missed. Sites at which the potential shows that the glass has had a fall of its own aren't used. Where DFT still finds that the glass's moves at the site or the saddle lower it without the guest, that energy counts from the lower glass. The guest's own damage can hide such a fall, and none is taken out of the total energies of the chain and the other places. Vibrations are the guest's own, harmonic, with the host held, and at the saddle the two highest count. All three can be real there, since the unstable mode also moves the host. A zero-point term is to be added to its energy. D can be off by several orders of magnitude, and by most when cold. It's the chain's mean squared jump times the quantum harmonic rate from the lowest site over the highest saddle, with no tunnelling, no other sites filled and no other saddles. Its mean over the cells is geometric. A partial volume comes from the rise in pressure and the host's rough bulk modulus, and so does the estimated change at a relaxed volume, which isn't included in any value. Neighbours are at most 15% farther than the nearest atom, or 28% once each distance is divided by the sum of the two covalent radii. atoms_near gives the x, y and z from the guest, in Å, of the atoms within 3.4 Å. Charges are Bader's.", "means_over_the_cells": {"solution_energy_eV": {"r²SCAN": 0.66, "PBEsol": 0.62, "RPBE": 0.79}, "activation_energy_of_permeation_eV": {"r²SCAN": 2.76, "PBEsol": 2.68, "RPBE": 2.84}, "activation_energy_of_diffusion_eV": {"r²SCAN": 1.99, "PBEsol": 1.95, "RPBE": 1.93}, "zero-point_terms_eV": {"r²SCAN": {"solution_energy": 0.07, "activation_energy_of_permeation": 0.09, "activation_energy_of_diffusion": 0.02}}, "log10_of_D_in_m²_per_s": {"25 °C": {"r²SCAN": -40.5, "PBEsol": -39.9, "RPBE": -39.4, "spread": 1.1}, "100 °C": {"r²SCAN": -33.6, "PBEsol": -33.2, "RPBE": -32.8, "spread": 0.8}, "400 °C": {"r²SCAN": -21.6, "PBEsol": -21.3, "RPBE": -21.1, "spread": 0.5}}, "log10_of_the_ideal_gas's_pressure_in_bar_that_half_fills_the_lowest_site": {"25 °C": {"r²SCAN": 17.3, "PBEsol": 16.6, "RPBE": 19.6, "spread": 2.9}, "100 °C": {"r²SCAN": 15.0, "PBEsol": 14.5, "RPBE": 16.8, "spread": 2.3}, "400 °C": {"r²SCAN": 10.9, "PBEsol": 10.5, "RPBE": 11.8, "spread": 1.3}}}, "methods_agree_on_the_sign_of": {"solution_energy": true, "activation_energy_of_permeation": true}, "methods'_spread_as_a_%_of_the_activation_energy_of_diffusion": 3, "by_cell": {"cell 1": {"search": "On the potential, 220 starts, 100 shakes of the lower sites and 118 rough paths gave sites at 33 places over 1 Å apart, and 20 saddles. No saddles were found to join 4 of the paths that were refined, which count by their highest points. In its further search for the lowest site, 1590 starts had the guest in a host atom's place, and that atom in a hole beside it.", "solution_energy_eV": {"r²SCAN": 0.42, "PBEsol": 0.38, "RPBE": 0.55}, "no_activation_energy": "DFT converged no saddle at the highest top of the lowest chain. r²SCAN's single point at the potential's structure for that top lies 3.29 eV over the lowest site, in total energy on the searches' settings.", "r²SCAN": {"lowest_site": {"neighbours_Å": "Al 2.43, Al 2.53, N 2.63, Ti 2.70, N 2.72, Al 2.73, N 2.75, Ti 3.40", "charge_e": -0.06, "cell's_moment_μB": {"with_the_guest": 0.0, "glass_alone": 0.0}, "wavenumbers_per_cm": "164, 229, 412", "partial_volume_Å³": 1.4, "estimated_change_at_a_relaxed_volume_eV": 0.01, "host's_largest_move_Å": "N 2.88", "without_the_guest": "the glass relaxes to another state, at -0.80 eV on the searches' settings", "atoms_near": "Al -2.41 0.27 -0.13; Al 1.70 -0.94 -1.62; N 1.82 -1.89 0.04; Ti 2.47 -0.26 1.04; N -1.84 1.78 0.92; Al -0.08 2.41 1.27; N -2.28 -1.17 1.00; N -1.95 0.86 -1.85; N 1.66 1.65 1.65; N 2.63 0.65 -0.94; N 0.10 -1.02 -2.72; N 0.46 2.85 -0.61; Al -1.30 -0.88 2.53; Al 2.18 2.29 -0.17"}, "total_energies_over_the_lowest_site's_on_the_searches'_settings_eV": {"an_even_sample_of_the_places": [["1 Ti", 1.08], ["2 Al, 2 N, 1 Ti", 1.24], ["1 N, 2 Ti", 1.81], ["1 Al, 2 N, 2 Ti", 1.89], ["2 Ti", 2.35], ["1 N, 1 Ti", 2.46], ["2 Ti", 3.26], ["1 N, 1 Ti", 3.47], ["1 N, 2 Ti", 4.23], ["1 N, 3 Ti", 5.05]]}}}, "cell 2": {"search": "On the potential, 220 starts, 100 shakes of the lower sites and 121 rough paths gave sites at 46 places over 1 Å apart, and 30 saddles. No saddles were found to join 3 of the paths that were refined, which count by their highest points. In its further search for the lowest site, 1648 starts had the guest in a host atom's place, and that atom in a hole beside it.", "solution_energy_eV": {"r²SCAN": 0.9, "PBEsol": 0.88, "RPBE": 1.05}, "activation_energy_of_permeation_eV": {"r²SCAN": 2.88, "PBEsol": 2.77, "RPBE": 2.97}, "activation_energy_of_diffusion_eV": {"r²SCAN": 1.97, "PBEsol": 1.89, "RPBE": 1.93}, "r²SCAN": {"lowest_site": {"neighbours_Å": "N 2.35, N 2.42, Al 2.46, Ti 2.48, N 2.50, N 2.50, N 2.56, N 2.59, Ti 2.59, Al 2.61, N 2.64, Ti 2.67, Ti 3.02, Ti 3.08", "charge_e": -0.07, "cell's_moment_μB": {"with_the_guest": 2.0, "glass_alone": 2.05}, "wavenumbers_per_cm": "375, 421, 526", "partial_volume_Å³": 3.1, "estimated_change_at_a_relaxed_volume_eV": 0.0, "host's_largest_move_Å": "N 0.13", "without_the_guest": "the glass relaxes back", "atoms_near": "N -1.06 1.55 1.41; N 0.07 -2.35 0.55; Al -0.15 2.46 0.10; Ti 2.38 0.01 0.69; N -0.85 1.80 -1.51; N 2.11 0.44 -1.27; N 1.14 -0.40 2.26; N -2.44 -0.86 -0.01; Ti 1.52 -1.53 -1.43; Al -2.32 0.84 -0.86; N -0.29 -1.31 -2.27; Ti -1.31 -2.19 -0.80; Al -0.27 -1.63 2.26; N 1.67 2.16 0.85; Ti 0.67 1.56 2.50; Ti 0.89 1.37 -2.61; Ti -2.79 0.50 1.74"}, "highest_saddle": {"neighbours_Å": "Ti 1.81, Ti 1.93, N 2.02, N 2.08", "charge_e": -0.08, "cell's_moment_μB": {"with_the_guest": 2.08, "glass_alone": 2.05}, "wavenumbers_per_cm": "421, 785, 908", "partial_volume_Å³": 6.7, "estimated_change_at_a_relaxed_volume_eV": -0.02, "host's_largest_move_Å": "N 0.31", "without_the_guest": "the glass relaxes back", "atoms_near": "Ti 0.71 -1.66 0.09; Ti -1.88 0.03 -0.44; N -0.69 1.69 -0.86; N 2.05 0.20 0.26; N -1.18 -0.34 1.68; Al 1.30 1.51 -1.01; N -1.10 -1.71 -1.03; Ti 1.52 0.83 2.25; Al -0.32 2.83 0.54; N 1.46 -1.79 -1.85; N -0.31 -2.90 1.49; N 0.23 2.37 2.30; Al 1.05 -0.54 -3.16; Ti -0.44 -1.57 2.98"}, "total_energies_over_the_lowest_site's_on_the_searches'_settings_eV": {"an_even_sample_of_the_places": [["3 Ti", 0.18], ["2 N, 3 Ti", 0.34], ["1 N, 1 Ti", 0.82], ["3 Ti", 1.5], ["1 N, 2 Ti", 1.32], ["2 N, 1 Ti", 1.41], ["4 N, 3 Ti", 1.86], ["1 N, 4 Ti", 2.12], ["2 N, 3 Ti", 2.27], ["1 Al, 2 N, 2 Ti", 2.62]], "one_period_of_the_chain": [{"from": "2 N, 3 Ti", "site_eV": 0.34, "jump_Å": 3.2, "through": "1 N, 2 Ti", "converged_saddle_eV": 2.01}, {"from": "1 Al, 3 Ti", "site_eV": 0.85, "jump_Å": 2.8, "through": "1 Al, 1 N, 3 Ti", "top_eV": 0.93}, {"from": "5 Al, 4 N, 1 Ti", "site_eV": 0.16, "jump_Å": 3.4, "through": "1 Al, 1 Ti", "top_eV": 1.94}, {"from": "1 Al, 2 N, 2 Ti", "site_eV": 0.99, "jump_Å": 1.6, "saddle": "none on the potential"}, {"from": "3 Al, 3 N, 3 Ti", "site_eV": 0.31, "jump_Å": 2.9, "through": "1 Al, 4 N, 2 Ti", "top_eV": 0.41}, {"from": "3 Ti", "site_eV": 0.18, "jump_Å": 0.3, "through": "2 Ti", "top_eV": 0.91}, {"from": "2 Ti", "site_eV": 0.81, "jump_Å": 2.8, "through": "3 N, 3 Ti", "top_eV": 2.03}, {"from": "1 Al, 5 N, 4 Ti", "site_eV": 1.61, "jump_Å": 0.6, "through": "1 Al, 2 N, 1 Ti", "top_eV": 2.08}, {"from": "1 Al, 2 N, 1 Ti", "site_eV": 1.41, "jump_Å": 2.7, "through": "1 Al, 2 N, 3 Ti", "top_eV": 1.6}, {"from": "1 Al, 3 N, 2 Ti", "site_eV": 0.78, "jump_Å": 2.4, "through": "1 Al, 2 N, 1 Ti", "top_eV": 1.71}]}}}, "cell 3": {"search": "On the potential, 220 starts, 100 shakes of the lower sites and 237 rough paths gave sites at 45 places over 1 Å apart, and 48 saddles. No saddles were found to join 2 of the paths that were refined, which count by their highest points. In its further search for the lowest site, 1585 starts had the guest in a host atom's place, and that atom in a hole beside it.", "solution_energy_eV": {"r²SCAN": 0.65, "PBEsol": 0.58, "RPBE": 0.77}, "activation_energy_of_permeation_eV": {"r²SCAN": 2.65, "PBEsol": 2.6, "RPBE": 2.7}, "activation_energy_of_diffusion_eV": {"r²SCAN": 2.0, "PBEsol": 2.02, "RPBE": 1.92}, "r²SCAN": {"lowest_site": {"neighbours_Å": "N 2.40, N 2.44, N 2.47, Al 2.51, N 2.64, N 2.73, Al 2.73, Al 2.86, Ti 2.92, Ti 2.94, Ti 2.97, Ti 2.98, Ti 3.17, Ti 3.47, Ti 3.69", "charge_e": -0.06, "cell's_moment_μB": {"with_the_guest": 2.07, "glass_alone": 1.99}, "wavenumbers_per_cm": "165, 352, 507", "partial_volume_Å³": 2.3, "estimated_change_at_a_relaxed_volume_eV": -0.01, "host's_largest_move_Å": "Ti 0.91", "without_the_guest": "the glass relaxes to another state, at -0.09 eV on the searches' settings", "atoms_near": "N 1.54 -1.81 -0.35; N 0.31 2.05 1.28; N -2.38 0.59 -0.29; Al 1.03 2.26 -0.36; N -1.64 -1.75 1.10; N -0.33 2.18 -1.61; Al 0.59 -1.83 -1.94; Al 2.76 -0.39 -0.63; N 2.28 1.24 -1.32; Ti -0.20 -2.88 0.48; Ti -2.44 0.11 1.64; Ti -2.45 -1.44 -0.85; Ti -1.69 2.43 0.29; Al 0.87 1.18 -2.70; Ti -2.02 1.08 -2.19; N 0.51 -0.54 -3.17; N -0.93 -2.77 -1.49"}, "highest_saddle": {"neighbours_Å": "N 1.95, N 2.04, Ti 2.18, Ti 2.27, Ti 2.60", "charge_e": -0.08, "cell's_moment_μB": {"with_the_guest": 2.44, "glass_alone": 1.63}, "wavenumbers_per_cm": "154i, 277, 955", "partial_volume_Å³": 6.1, "estimated_change_at_a_relaxed_volume_eV": -0.01, "host's_largest_move_Å": "N 0.69", "without_the_guest": "the glass relaxes back", "atoms_near": "N 0.82 -0.83 1.56; N -0.59 0.85 -1.76; Ti 2.00 0.66 0.58; Ti -2.02 -0.14 -1.02; Al -0.89 2.11 -0.16; N -1.18 -2.02 -0.44; N 2.13 0.25 -1.31; N 0.05 2.13 1.47; Ti -0.73 -1.96 1.56; N -2.40 1.19 0.37; Ti 0.84 -0.25 -2.69; Ti -1.61 1.10 2.30; Al 0.11 -2.93 -1.53; N -2.20 -0.81 2.35"}, "total_energies_over_the_lowest_site's_on_the_searches'_settings_eV": {"an_even_sample_of_the_places": [["3 Al, 4 N, 5 Ti", 0.36], ["4 N, 4 Ti", 0.48], ["1 Al, 4 N, 1 Ti", 0.96], ["1 Al, 1 Ti", 1.36], ["1 N, 1 Ti", 1.25], ["3 Al, 1 N, 3 Ti", 1.52], ["2 N, 3 Ti", 1.97], ["2 N, 3 Ti", 1.97], ["1 Al, 1 N, 2 Ti", 2.22], ["1 Ti", 2.51]], "one_period_of_the_chain": [{"from": "2 N, 3 Ti", "site_eV": 2.11, "jump_Å": 2.4, "through": "3 N, 3 Ti", "converged_saddle_eV": 2.11}, {"from": "1 Al, 2 N, 1 Ti", "site_eV": 1.44, "jump_Å": 0.1, "saddle": "none on the potential"}, {"from": "1 Al, 1 N, 2 Ti", "site_eV": 1.39, "jump_Å": 5.5, "through": "1 N, 3 Ti", "top_eV": 2.15}, {"from": "1 Al, 1 N, 2 Ti", "site_eV": 0.54, "jump_Å": 2.1, "saddle": "none on the potential"}, {"from": "1 Al, 1 Ti", "site_eV": 1.02, "jump_Å": 4.6, "through": "2 N, 1 Ti", "top_eV": 1.91}, {"from": "1 N, 1 Ti", "site_eV": 0.23, "jump_Å": 0.2, "through": "2 Al, 6 N, 6 Ti", "top_eV": 1.15}, {"from": "2 Al, 6 N, 6 Ti", "site_eV": 1.19, "jump_Å": 2.0, "saddle": "none on the potential"}, {"from": "2 Ti", "site_eV": 2.13, "jump_Å": 0.6, "through": "2 Ti", "top_eV": 2.05}, {"from": "2 N, 3 Ti", "site_eV": 1.97, "jump_Å": 0.2, "through": "2 N, 3 Ti", "top_eV": 2.1}]}}}}, "doubts": ["Some of these results are doubtful; see the notes after them."], "notes_on_the_results": {"doubts": ["In cell 1, some or all of the glass's moves at the lowest site lead, without the guest, to a state 0.74 eV lower in r²SCAN. That energy counts from the lower glass, and the values that rest on it are unsure by as much.", "In cell 1, at the lowest site one of the host's N atoms has moved 2.9 Å, to another place. The search can miss lower sites of that sort, and the way to this one wasn't calculated.", "In cell 3, some or all of the glass's moves at the lowest site lead, without the guest, to a state 0.07 eV lower in r²SCAN. That energy counts from the lower glass, and the values that rest on it are unsure by as much.", "The mean activation energies are over only 2 of the 3 cells."]}, "run_times": ["r²SCAN relaxation of the glass alone, in VASP, 3 runs (120 atoms): 583 to 7,704 s each on 16 vCPUs (AMD EPYC, Intel Xeon).", "a map of the guest's sites and hops on the learned potential PET-MAD-S 1.6, 3 runs (121 atoms): 3,669 to 8,386 s each on 32 vCPUs (AMD EPYC, Intel Xeon).", "r²SCAN single points, relaxations and vibrations at the guest's sites, in VASP, 8 runs (121 atoms): 573 to 3,801 s each on 32 vCPUs (AMD EPYC, Intel Xeon).", "final r²SCAN single point without spin, in VASP, 13 runs (120 to 121 atoms): 904 to 1,610 s each on 32 vCPUs (AMD EPYC, Intel Xeon).", "final r²SCAN single point with spin, in VASP, 9 runs (120 to 121 atoms): 1,877 to 3,200 s each on 32 vCPUs (AMD EPYC, Intel Xeon).", "r²SCAN single points with and without spin, in VASP, 10 runs (120 to 121 atoms): 525 to 1,426 s each on 16 vCPUs (AMD EPYC, Intel Xeon).", "final PBEsol single point without spin, in VASP, 13 runs (120 to 121 atoms): 246 to 602 s each on 32 vCPUs (AMD EPYC, Intel Xeon).", "final RPBE single point without spin, in VASP, 13 runs (120 to 121 atoms): 294 to 805 s each on 32 vCPUs (AMD EPYC, Intel Xeon).", "r²SCAN relaxation of the glass with its guest taken out, in VASP, 22 runs (120 atoms): 426 to 3,389 s each on 16 vCPUs (AMD EPYC, Intel Xeon).", "r²SCAN single points, saddles and vibrations along the guest's chains of hops, in VASP, 3 runs (121 atoms): 4,327 to 34,773 s each on 32 vCPUs (AMD EPYC, Intel Xeon).", "the guest in the host's atoms' places, on the learned potential PET-MAD-S 1.6, 3 runs (121 atoms): 2,653 to 3,739 s each on 32 vCPUs (AMD EPYC, Intel Xeon).", "r²SCAN single points of the guest's gas or crystal, in VASP (1 atoms): 38 s on 16 vCPUs (Intel Xeon).", "PBEsol single points of the guest's gas or crystal, in VASP (1 atoms): 30 s on 16 vCPUs (AMD EPYC).", "RPBE single points of the guest's gas or crystal, in VASP (1 atoms): 28 s on 16 vCPUs (AMD EPYC)."]}